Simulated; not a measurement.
{"formula": "Sr2Cu3O5", "space_group": "Cmmm", "property": "vacancy", "of": {"defect": "O vacancy", "site": ["O", "4j", 0, 0.203, 0.5], "charge": 0}, "method": {"name": "r²SCAN supercell, relaxed in a fixed cell", "program": "dft", "known_error": "In 25 pure metals the vacancy's energy was 0.3 eV from the measured one on average and up to 1.1 eV off, and O's in twelve oxides 0.8 eV and up to 1.9; no alloy or metallic compound was checked, and of magnetic compounds only two oxides, whose O vacancies were 0.3 and 0.9 eV too high."}, "notes": ["It is in an antiferromagnetic supercell of 80 atoms that repeats every 10.5 Å.", "In the compound the chemical potential of O is at most its element's, and wherever it is lower, the vacancy costs less by as much.", "Only the neutral defect was calculated, though in a crystal with a gap a charged one may cost less.", "An element's sites are numbered in the order in which the structure lists them.", "The remaining notes are on the crystal's structure and ground state.", "r²SCAN can choose the wrong magnetic order, or give one to a crystal that really has none."], "caution": "The crystal's structure or ground state is in some doubt; see the notes after the results.", "structure": {"cell": {"a": 3.916, "b": 19.346, "c": 3.473}, "sites": [["Sr", "4i", 0, 0.1017, 0], ["Cu", "2c", 0.5, 0, 0.5], ["Cu", "4j", 0, 0.3009, 0.5], ["O", "2d", 0, 0, 0.5], ["O", "4j", 0, 0.203, 0.5], ["O", "4j", 0, 0.3998, 0.5]], "relaxed_in": "r²SCAN", "starting_structure": "a calculated one from the Materials Project"}, "values": {"formation_energy_with_its_atom_put_in_its_element_eV": 2.59, "the_same_with_no_atom_moved_eV": 3.0, "element_as": "O₂ molecules", "change_of_net_moment_muB": 0.0}, "ground_state": {"method": "r²SCAN", "program": "dft", "energy_above_hull_meV_per_atom": 7, "magnetic_order": "antiferromagnetic"}, "notes_on_the_results": {"notes": ["Of the sites that DFT relaxed, the cheapest is O2.", "Relaxing moves the nearest atoms: 3 Cu by 0.06 Å inwards on average.", "The crystal's gap in r²SCAN is 0.60 eV, and the vacancy leaves 1.0 electrons in it, about 0.2 eV above the valence band (from 0.1 to 0.6 eV in this cell). Its empty levels lie down to about 0.1 eV under the conduction band.", "A learned potential (PET-OMat) gave DFT its first guesses, and found no other low minimum by pushing the atoms around this vacancy. Also relaxed: O1, 0.08 eV higher (its largest move is O's 0.15 Å); O3, 0.49 eV higher (its largest move is O's 0.16 Å).", "The remaining notes are on the crystal's structure and ground state.", "Learned potentials relaxed some other structures of this formula and put them higher, and DFT didn't calculate them, so one may still be lower.", "Without a U, the gap in r²SCAN of a compound with moments on an open d shell can be several times too narrow."]}, "run_times": {"this_property": ["The learned potential PET-OMat, relaxations of a supercell with a vacancy (79 atoms, 3 defect positions): 54 s on 16 vCPUs (AMD EPYC).", "r²SCAN relaxation in a fixed cell, 4 runs (12 k-points, spin-polarised): from 97 s (80 atoms, 4 steps) to 2.1 min (79 atoms, 6 steps) on 16 vCPUs, summing to 7.6 min.", "r²SCAN single point, 8 runs (spin-polarised): from 14 s (20 atoms, 144 k-points) to 3.7 min (79 atoms, 36 k-points) on 16 vCPUs (AMD EPYC), summing to 13 min.", "r²SCAN single point (20 atoms, 48 k-points, spin-polarised): 25 s on 4 vCPUs (Intel Xeon).", "Together these used 5.9 vCPU-hours.", "Its runs, timed or not, include those on the perfect crystal, but not any shared ones behind its element's energy."]}}